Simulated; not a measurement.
{"fragment": "HCO", "formula": "CHO", "face": "CoSi₂(110)", "about": "Part of a network of reactions for the thermal atomic layer deposition of CoSi2 on itself. The slab was cut from the crystal at rev-vdW-DF2's lattice (a = 5.349 Å), and is 7.6 Å thick, with its lowest 60% of atoms held and Co and Si outermost. In rev-vdW-DF2 its surface energy is 16% above that of the lowest face that was tried, (111), at chemical potentials midway between those of the film's equilibria with its two neighbouring solids. In rev-vdW-DF2's tests of this slab with Cl, CO and an adatom, a finer k-mesh than the energies' moved an energy of adsorption by up to 0.03 eV (1.8%), a wider cell (where the site was the same) by 0.02 eV (1.3%), and more held layers by 0.03 eV (1.8%), where the percentages are of those energies' mean size.", "method": "Plane-wave PAW DFT. rev-vdW-DF2 made the structures and vibrations, from starts that learned potentials proposed, and r²SCAN+rVV10, optB88-vdW and RPBE are single points on those structures. optB88-vdW is close kin to rev-vdW-DF2, so their agreement shows little, and RPBE has no dispersion, so it binds large fragments too weakly. A star marks what is adsorbed. Each fragment is alone in its cell on a clean face, where a film that grows is crowded and rough. Energies are electronic, with no zero-point energy unless they say so. The slab is Co30Si60, with its lowest 54 atoms held, in a cell of 1.21 nm² by 22.5 Å, with a dipole correction. Its k-mesh is 2×2 shifted for structures and 3×3 shifted for energies, which are extrapolated from a Gaussian smearing of 0.2 eV. Each energy had a search for lower electronic states. rev-vdW-DF2's also tested for a magnet, and the other methods have spin only where it found one. Free molecules and solids were relaxed in rev-vdW-DF2 too, in cells and meshes of their own, and each method has one cutoff for them and the slab. Atoms count as bonded within 1.22 times the sum of their covalent radii plus 0.1 Å, and hollows of different stacking aren't told apart. Wavenumbers are with the slab held still, so by the reduced mass the stretch of a bond to one of its atoms is too low, by up to about half where that atom is much the lighter.", "search": "The learned potential PET-MAD relaxed 40 starts, which were made by docking it at random sites. It then tried 16 changes to the lowest. Another learned potential relaxed 96 more starts. DFT relaxed 5 of the proposed structures.", "known_errors": ["Against 9 binding energies of H, O and small molecules on Ru, Rh and Ir, derived from measurements, the mean absolute error was 0.33 eV (29% of the mean size) in rev-vdW-DF2, 0.49 (43%) in r²SCAN+rVV10, 0.33 (29%) in optB88-vdW and 0.29 (25%) in RPBE. In rev-vdW-DF2, all of them were too strong. RPBE's error is mostly that of NH₃ and two alkanes, which it binds too weakly or not at all. In rev-vdW-DF2, 7 differences between them of over 0.2 eV (0.61 on average) were 25% off, and 100% had the right sign. So rev-vdW-DF2 missed our pass mark (0.2 eV and 25%, with differences under 50% off and 85% right in sign). Trends between faces are barely tested. No measured case had a halogen, a precursor or a large ligand, or was on Mo or a compound.", "A random 75 early fragments were searched again, about three times as hard and from another seed. In rev-vdW-DF2 that found a state over 0.1 eV lower (3% of a mean formation energy) in 6 of them, by at most 0.8 eV. The larger ones among them had had about 50 to 65 starts on PET-MAD, where later ones have 112."], "first_starts_that_became_something_else_on_PET-MAD": {"CO* + H*": 4}, "formation_energy_eV": {"reaction": "CH4(g) + H2O(g) → HCO* + 2.5 H2(g)", "rev-vdW-DF2": 1.26, "r²SCAN+rVV10": 1.39, "optB88-vdW": 1.14, "RPBE": 1.85, "range": "0.71 eV, 50% of their mean size (0.25 eV without RPBE)", "signs": "agree"}, "in_rev-vdW-DF2": {"bonded": "C to 1 Si; O to 1 Si", "bonds_to_the_slab_Å": {"C1–Si(s)": [1.84], "O3–Si(s)": [1.78]}, "own_bonds_Å": {"C1–H2": 1.1, "C1–O3": 1.31}, "bader_charge_e": -1.22, "bader_charges_e": {"C1": -0.03, "H2": 0.08, "O3": -1.27}, "work_function_eV": {"clean": 5.09, "with_it": 4.96}, "largest_move_of_a_slab_atom_Å": 0.2, "poses_and_their_eV_above_it_on_the_structures_mesh": [["C to 1 Si; O to 1 Si", 0.0], ["C to 1 Co and 1 Si; O to 1 Si", 0.09], ["C to 1 Co and 1 Si; O to 1 Si", 0.19]], "structure_Å": "C1 0.00 0.00 1.53; H2 -0.42 -0.19 2.53; O3 1.23 0.44 1.54; Si(s) -0.84 -0.24 -0.09; Si(s) 1.97 0.77 -0.05"}, "run_times": ["a search for a fragment's poses with the learned potential PET-MAD (93 atoms): 383 s on 16 vCPUs (AMD EPYC).", "relaxations with a learned potential, and not DFT (93 atoms): 10 s on one shared H100.", "rev-vdW-DF2 relaxation of a slab, 6 runs (90 to 93 atoms): 25 to 306 s each on 16 vCPUs (AMD EPYC, Intel Xeon).", "rev-vdW-DF2 single point on a slab, with a search for lower electronic states, 4 runs (90 to 93 atoms): 28 to 349 s each on 16 vCPUs (AMD EPYC).", "r²SCAN+rVV10 single point on a slab, with a search for lower electronic states, 2 runs (90 to 93 atoms): 214 to 234 s each on 16 vCPUs (AMD EPYC, Intel Xeon).", "optB88-vdW single point on a slab, with a search for lower electronic states, 2 runs (90 to 93 atoms): 46 to 69 s each on 16 vCPUs (AMD EPYC, Intel Xeon).", "RPBE single point on a slab, with a search for lower electronic states, 2 runs (90 to 93 atoms): 45 to 50 s each on 16 vCPUs (AMD EPYC, Intel Xeon).", "rev-vdW-DF2 force constants of an adsorbate by finite differences in the DFT code (93 atoms): 881 s on 16 vCPUs (Intel Xeon)."]}